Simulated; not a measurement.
{"material": "Hf0.5Zr0.5O2 with Sr on 3.12% of the cation sites and compensating vacancies on 1.56% of the O sites, as a (001) film at +3% biaxial strain", "series": ["Hf0.5Zr0.5O2 with 1 Sr on cation sites and 1 anion vacancy, in a cell of 32 formula units, as a (001) film: the strain changes", "Fluorite oxides with 1 Sr on cation sites and 1 anion vacancy, in a cell of 32 formula units, as a (001) film at +3% strain: the host changes", "Hf0.5Zr0.5O2 with 1 X on cation sites and 1 anion vacancy, in a cell of 32 formula units, as a (001) film at +3% strain: the element X changes"], "method": "Plane-wave PAW DFT in our DFT code, with static nuclei, in a neutral periodic cell of 32 formula units, Zr16Hf15SrO63. Structures were searched with the learned potential PET-MAD, which also proposed the steps, and relaxed on r²SCAN+rVV10's forces at the k-point (¼, ¼, ¼). Values in r²SCAN, PBEsol and LDA are each relaxed again in that functional, on its own lattice, and HSE06's are single points on the r²SCAN+rVV10 structures. Energies, gaps and charges are taken on four k-points that include Γ, after a search for lower electronic states, which also tries spin in the main method, and in the others if the gap is narrow. A gap is between the last filled and the first empty level there, a defect's included. The smooth cutoff is centred at 570 eV, or 510 eV in HSE06. The film is a bulk cell with no surfaces, whose plane is held at this strain from the same composition's stress-free polar phase (positive is tensile). It can stretch and shear out of that plane. The polar phase's long axis is a, its polar and spacer layers alternate along b, and its polar axis is c. Space groups are those of the pure oxides. The starting state was tested for a plateau by relaxing its atoms further, towards 0.001 eV/Å, and then its cell if they moved, and any fall of over 0.5 meV per formula unit was kept. The reversed states and any minimum on a route weren't tested so. The cations are in one fixed quasi-random arrangement. Coordinations are Hoppe's effective ones, with their weighted bond lengths. The dopants' and vacancies' sites aren't searched again in the reversed state, so it can differ in energy. Uniform reversal is a climbing elastic band on which the rows of anions along c are held in step, as is the ions' net shift along a and b. The atoms are otherwise free. A barrier is its top over the starting state. That top wasn't tested for a second unstable direction, so a lower way may lie beside it. The polarisation is half the charge that a reversal moves along c, by Berry phases. Those phases, and the images' and the reversed state's energies, are at (¼, ¼, ¼). The steepest slope is the field along c at which the band's own path would run downhill throughout. Nothing is relaxed in a field, so it only estimates the intrinsic coercive field. Real films switch by nuclei and moving walls, at lower fields. The free path holds no atoms, and its barrier depends on the cell's size. It was searched with PET-MAD, on which its way between the saddles rests. The other methods have only the saddle that is highest in the main one.", "known_errors": ["The checks against measurements give mean differences, for r²SCAN+rVV10 unless another method is named. Our marks were set beforehand. A value's is in brackets, and changes between compositions or stresses have to be within 50% of their size, with 80% going the right way.", "The polarisation by the tetragonal route, against spontaneous ones inferred from Y-doped HfO2 films: 12% off on 3 values (mark 20%). This met our marks.", "That polarisation, against √3 times the remanent one of (111) HfO2 films with Ce, Y or Zr: 2.1 times as large on 5 values (mark 20%); the changes are 46% off; 2 of 2 go the right way. This missed our marks. A remanent value counts only the part of a film that is polar and switches.", "The steepest slope of a uniform reversal's energy against its polarisation, on the route where it's least, against the coercive fields along c of (111) HfO2 films with Ce, Y or Zr: 7.7 times as large on 5 values (mark 50%). This missed our marks. Films switch by nuclei and moving walls.", "Barriers have no measured values. Other dopants weren't checked, nor the effects of vacancies or strain.", "VASP's r²SCAN+rVV10 differs by 4% on 22 barriers (of 74 meV per formula unit on average).", "In undoped crystals, on 24 barriers (of 106 meV per formula unit on average), the differences from the RPA are 5% for r²SCAN+rVV10, 7% for r²SCAN, 5% for PBEsol, 9% for LDA and 12% for HSE06.", "The free path is searched twice, the second time harder, and the lower sound one is kept. ", "Our DFT code warns that the Berry phases' mesh is coarse, but 2×2×4 k-points changed 15 polarisations by 0.3% at most.", "Another quasi-random arrangement of the dopants changed 48 uniform barriers by 11% on average, and 37 meV per formula unit at most."], "doubts": ["Some of these results are doubtful; see the notes after them."], "starting_state": {"r²SCAN+rVV10": {"a_b_c_A": [5.42, 5.197, 5.006], "angles_deg": [90.0, 89.8, 90.0], "volume_per_cation_site_A3": 35.25, "by_element": {"Sr": {"coordination": 6.4, "bond_A": 2.475, "bader_charge_e": 1.6}, "Hf": {"coordination": 6.3, "bond_A": 2.136, "bader_charge_e": 2.73}, "Zr": {"coordination": 6.3, "bond_A": 2.154, "bader_charge_e": 2.69}, "O": {"coordination": 3.2, "bond_A": 2.148, "bader_charge_e": -1.36}}, "mean_anion_shifts_from_fluorite_A": {"tetragonal_along_a": 0.392, "polar_along_c": 0.234, "antipolar_along_c": 0.255}, "mean_stress_in_the_plane_GPa": 10.7}, "gap_eV": {"r²SCAN+rVV10": 3.85, "HSE06": 4.97}}, "uniform_reversal": {"by the tetragonal structure": {"motion": "The threefold oxygens go back through their fluorite sites, and the same layers end polar.", "no_band_to_a_reversed_state": "In r²SCAN+rVV10 the reversed state relaxed to a structure nearer to the monoclinic phase. It ended 0.12 Å rms from the pure monoclinic phase, with 0 atoms over 0.7 Å from its sites, and 9% of the way to the Pbcn phase."}, "with the layers changing roles": {"motion": "The spacer layers turn polar as the polar ones turn into spacers. Halfway is the Pbcn structure, or the tetragonal one where the antipolar shift vanishes.", "barrier_meV_per_formula_unit": {"r²SCAN+rVV10": 8.5}, "HSE06_along_the_band": {"about": "The r²SCAN+rVV10 top is image 11, where the start is 0. HSE06 was run on each inner image whose r²SCAN+rVV10 energy over the start is positive and exceeds 80% of HSE06's at that top, and its highest counts as its top. Its own path wasn't relaxed.", "energy_by_image_meV_per_formula_unit": {"1": -3.2, "10": -11.3, "11": 1.7, "the band's end": 5.6}}, "polarisation_uC_per_cm2": {"r²SCAN+rVV10": 36.7, "LDA": 42.3}, "steepest_slope_as_a_field_there_and_back_MV_per_cm": {"r²SCAN+rVV10": [23.5, 20.0]}, "reversed_state's_energy_meV_per_formula_unit": {"r²SCAN+rVV10": 7.5, "LDA": 10.3}, "no_field": "In LDA the band takes another way, or is too irregular for one.", "antipolar_shift_near_halfway_A": {"r²SCAN+rVV10": 0.28, "LDA": 0.29}, "r²SCAN+rVV10": {"note": "A structure on the way lies below both polar states, so they're only metastable against it.", "anions'_mean_travel_against_the_cations_A": 0.45, "effective_charge_of_an_anion_over_that_travel_e": -1.82, "images": {"charge_switched_uC_per_cm2": [0.0, 7.1, 15.3, 23.8, 31.1, 36.3, 38.1, 41.2, 45.7, 52.2, 60.4, 68.8, 73.4], "energy_meV_per_formula_unit": [0.0, 3.4, -1.9, -22.7, -46.2, -64.9, -73.8, -66.2, -43.8, -15.4, 2.9, 8.4, 7.5], "largest_force_left_eV_per_A": 0.03}}, "top": {"r²SCAN+rVV10": {"a_b_c_A": [5.42, 5.197, 5.03], "angles_deg": [90.2, 88.0, 90.0], "volume_per_cation_site_A3": 35.4, "by_element": {"Sr": {"coordination": 6.0, "bond_A": 2.435, "bader_charge_e": 1.6}, "Hf": {"coordination": 6.3, "bond_A": 2.129, "bader_charge_e": 2.73}, "Zr": {"coordination": 6.0, "bond_A": 2.136, "bader_charge_e": 2.68}, "O": {"coordination": 3.1, "bond_A": 2.138, "bader_charge_e": -1.36}}, "mean_anion_shifts_from_fluorite_A": {"tetragonal_along_a": 0.406, "polar_along_c": -0.188, "antipolar_along_c": 0.269}, "mean_stress_in_the_plane_GPa": 8.5}, "gap_eV": {"r²SCAN+rVV10": 3.94, "HSE06": 5.08}}}, "across the cation planes": {"motion": "The threefold oxygens go on through a plane of cations, by the Pbcm structure. That moves charge the opposite way to the other two routes.", "barrier_meV_per_formula_unit": {"r²SCAN+rVV10": 155.8, "PBEsol": 155.9, "LDA": 139.2, "HSE06": 196.6}, "polarisation_uC_per_cm2": {"r²SCAN+rVV10": 71.6, "PBEsol": 71.2, "LDA": 68.0}, "steepest_slope_as_a_field_there_and_back_MV_per_cm": {"r²SCAN+rVV10": [15.7, 15.6], "PBEsol": [15.8, 15.7], "LDA": [15.3, 15.3]}, "reversed_state's_energy_meV_per_formula_unit": {"r²SCAN+rVV10": 1.1, "PBEsol": 0.8, "LDA": 0.6}, "r²SCAN+rVV10": {"anions'_mean_travel_against_the_cations_A": 0.762, "effective_charge_of_an_anion_over_that_travel_e": -2.1, "images": {"charge_switched_uC_per_cm2": [0.0, 9.1, 20.3, 34.8, 52.5, 71.8, 90.9, 108.5, 122.9, 134.2, 143.1], "energy_meV_per_formula_unit": [0.0, 9.1, 40.5, 89.6, 135.8, 155.5, 136.2, 90.3, 41.1, 10.0, 1.1], "largest_force_left_eV_per_A": 0.03}}, "top": {"r²SCAN+rVV10": {"a_b_c_A": [5.42, 5.197, 4.822], "volume_per_cation_site_A3": 33.96, "by_element": {"Sr": {"coordination": 6.7, "bond_A": 2.505, "bader_charge_e": 1.6}, "Hf": {"coordination": 6.5, "bond_A": 2.159, "bader_charge_e": 2.72}, "Zr": {"coordination": 6.3, "bond_A": 2.164, "bader_charge_e": 2.67}, "O": {"coordination": 3.2, "bond_A": 2.155, "bader_charge_e": -1.35}}, "mean_anion_shifts_from_fluorite_A": {"tetragonal_along_a": 0.356, "polar_along_c": 0.594, "antipolar_along_c": 0.594}, "mean_stress_in_the_plane_GPa": 13.0}, "gap_eV": {"r²SCAN+rVV10": 3.33, "HSE06": 4.44}}}}, "easiest_uniform_route": {"r²SCAN+rVV10": "with the layers changing roles"}, "lowest_free_path_found": {"search": "PET-MAD relaxed 8 paths, towards 2 reversed states. The one that was kept, by its r²SCAN+rVV10 top, began as the route with the layers changing roles, taken as a moving front. It has 1 high summit in PET-MAD, of which r²SCAN+rVV10 refined 1.", "barrier_meV_per_formula_unit": {"r²SCAN+rVV10": 8.2, "PBEsol": 7.3, "LDA": 13.2}, "note": "Its rows of oxygen are in step at its top, as at a saddle of uniform reversal, though a single atom can lead the motion there.", "PET-MAD": {"deepest_well_on_the_way_under_both_polar_states_meV_per_formula_unit": 85}, "r²SCAN+rVV10": {"barrier_eV_per_cell": 0.26, "rows_of_oxygen_at_the_top": {"under a fifth of the way": 0, "on their way": 0, "over four fifths of the way": 16}}, "top": {"r²SCAN+rVV10": {"a_b_c_A": [5.42, 5.197, 5.025], "angles_deg": [90.3, 88.5, 90.0], "volume_per_cation_site_A3": 35.37, "by_element": {"Sr": {"coordination": 6.0, "bond_A": 2.439, "bader_charge_e": 1.6}, "Hf": {"coordination": 6.3, "bond_A": 2.13, "bader_charge_e": 2.73}, "Zr": {"coordination": 6.1, "bond_A": 2.139, "bader_charge_e": 2.69}, "O": {"coordination": 3.1, "bond_A": 2.14, "bader_charge_e": -1.36}}, "mean_anion_shifts_from_fluorite_A": {"tetragonal_along_a": 0.403, "polar_along_c": -0.198, "antipolar_along_c": 0.266}, "mean_stress_in_the_plane_GPa": 9.0}, "gap_eV": {"r²SCAN+rVV10": 3.93, "HSE06": 5.07}}}, "changes": {"from": "Hf0.5Zr0.5O2 with Sr on 3.12% of the cation sites and compensating vacancies on 1.56% of the O sites, as a (001) film at 0% biaxial strain", "the barrier to uniform reversal with the layers changing roles, in meV per formula unit": "Not compared, as the two cases' bands pass by different structures halfway.", "the barrier to uniform reversal across the cation planes, in meV per formula unit": {"r²SCAN+rVV10": 7.8, "PBEsol": 6.1, "LDA": -7.9, "HSE06": 20.2, "methods_agree_on_the_sign": "no among these, but the polar phase isn't kept in r²SCAN"}, "the barrier on the lowest free path found, in meV per formula unit": {"r²SCAN+rVV10": -27.7, "PBEsol": -24.7, "LDA": -21.9, "methods_agree_on_the_sign": "yes among these, but the polar phase isn't kept in r²SCAN", "note": "The two paths lead to different reversed states, by different routes, which the methods can rank differently. The two paths differ in kind, as only one has its rows in step at its top."}, "the polarisation that reverses across the cation planes, in μC/cm²": {"r²SCAN+rVV10": 6.5, "PBEsol": 6.1, "LDA": 3.0, "methods_agree_on_the_sign": "yes among these, but the polar phase isn't kept in r²SCAN"}}, "r²SCAN+rVV10_structure_at_the_top_with_the_layers_changing_roles": {"cell_A": [[10.839, 0.0, 0.0], [0.0, 10.395, 0.0], [0.343, -0.042, 10.054]], "fractional_positions": {"Sr": "0.0030 0.9908 0.0164", "Hf": "0.0171 0.0006 0.5341; 0.9812 0.2645 0.7789; 0.0228 0.4876 0.5215; 0.9849 0.7638 0.2827; 0.2733 0.2629 0.5226; 0.2630 0.7665 0.5313; 0.4830 0.2426 0.2684; 0.4827 0.2589 0.7794; 0.5118 0.4879 0.0365; 0.5177 0.4879 0.5287; 0.4784 0.7543 0.2795; 0.7334 0.0154 0.7684; 0.7625 0.2663 0.0383; 0.7689 0.2657 0.5313; 0.7599 0.7497 0.0422", "Zr": "0.9826 0.2489 0.2720; 0.0102 0.4931 0.0392; 0.0068 0.7281 0.7470; 0.2311 0.9931 0.2752; 0.2321 0.0093 0.7670; 0.2621 0.2564 0.0338; 0.2372 0.5090 0.2653; 0.2336 0.4902 0.7858; 0.2673 0.7641 0.0262; 0.5254 0.9898 0.0278; 0.5118 0.9921 0.5347; 0.4844 0.7382 0.7653; 0.7318 0.9984 0.2836; 0.7351 0.5073 0.2829; 0.7364 0.5021 0.7869; 0.7628 0.7668 0.5405", "O": "0.1775 0.1062 0.1169; 0.0625 0.0948 0.3573; 0.1844 0.0972 0.5861; 0.0730 0.1054 0.8231; 0.1066 0.3680 0.1638; 0.1648 0.3844 0.4127; 0.1098 0.3631 0.6555; 0.1386 0.3581 0.9100; 0.1767 0.5957 0.0981; 0.0654 0.6018 0.3562; 0.1595 0.6174 0.6275; 0.0683 0.5888 0.8641; 0.1198 0.8458 0.1604; 0.1397 0.8652 0.4078; 0.1124 0.8673 0.6498; 0.1639 0.8641 0.8930; 0.4293 0.1511 0.0993; 0.3172 0.1563 0.3512; 0.4261 0.1547 0.6124; 0.3203 0.1569 0.8589; 0.3595 0.3851 0.1582; 0.4148 0.3726 0.4099; 0.3595 0.3930 0.6550; 0.3927 0.3914 0.9065; 0.4189 0.6431 0.1205; 0.3124 0.6594 0.3622; 0.4183 0.6491 0.5994; 0.3209 0.6478 0.8553; 0.3618 0.8922 0.1545; 0.3912 0.8877 0.4082; 0.3610 0.8884 0.6576; 0.4265 0.8657 0.9112; 0.6748 0.1031 0.1168; 0.5629 0.0932 0.3587; 0.6757 0.1029 0.5983; 0.5692 0.1006 0.8528; 0.6070 0.3607 0.1607; 0.6606 0.3805 0.4162; 0.6092 0.3635 0.6597; 0.6415 0.3678 0.9093; 0.6701 0.5947 0.1106; 0.5637 0.6007 0.3612; 0.6676 0.6095 0.6223; 0.5736 0.6032 0.8723; 0.6051 0.8530 0.1572; 0.6426 0.8659 0.4141; 0.6115 0.8687 0.6676; 0.6979 0.8966 0.9249; 0.9160 0.1760 0.1095; 0.8134 0.1568 0.3606; 0.9229 0.1576 0.6102; 0.8217 0.1576 0.8643; 0.8543 0.4019 0.1615; 0.9073 0.3800 0.4122; 0.8583 0.3952 0.6603; 0.8875 0.3945 0.9113; 0.9239 0.6569 0.1135; 0.8140 0.6626 0.3645; 0.9211 0.6466 0.5979; 0.8285 0.6678 0.8619; 0.8489 0.8796 0.1658; 0.8933 0.8915 0.4217; 0.8686 0.8884 0.6857"}}, "notes_on_the_results": {"doubts": ["In r²SCAN, the polar phase relaxed to a structure nearer to the monoclinic phase. It ended 0.11 Å rms from the pure monoclinic phase, with 0 atoms over 0.7 Å from its sites, and 13% of the way to the tetragonal phase.", "In PBEsol, the reversed state of the route with the layers changing roles relaxed to a structure nearer to the monoclinic phase. It ended 0.10 Å rms from the pure monoclinic phase, with 0 atoms over 0.7 Å from its sites, and 10% of the way to the tetragonal phase.", "In r²SCAN+rVV10 the band with the layers changing roles passes through a structure 74 meV per formula unit below both polar states. The barrier that is given counts from the start, and the climb out of that structure is larger.", "On the route with the layers changing roles none of HSE06's inner points lies above the end, so it's given no barrier.", "In LDA the band with the layers changing roles settled on another way than in r²SCAN+rVV10, so its top (14.0 meV per formula unit) isn't counted as this route's barrier.", "In PET-MAD the free path passes through a structure 85 meV per formula unit below both polar states. The barrier that is given counts from the start, and the climb out of that structure is larger.", "The structure found as the free path's top lies no higher than an end of its path in HSE06 (2.9 meV per formula unit), so it's no top there, and isn't given as a barrier."]}, "run_times": ["tighter r²SCAN+rVV10 relaxations of the phases in our DFT code, 5 runs (95 atoms): 61 to 87 s each on 8 vCPUs (AMD EPYC 9755, Intel Xeon).", "one route's r²SCAN+rVV10 relaxations and elastic bands in our DFT code, with starts and steps from PET-MAD, 3 runs (95 atoms): 807 to 1,161 s each on 8 vCPUs (AMD EPYC 9755).", "a search for paths with PET-MAD, and its r²SCAN+rVV10 saddles in our DFT code, 2 runs (95 atoms): 749 to 1,227 s each on 16 vCPUs (AMD EPYC 9755).", "r²SCAN+rVV10 single points in our DFT code, with a search for lower electronic states and Bader charges (95 atoms): 1,869 s on 8 vCPUs (AMD EPYC 9755).", "the phases, bands and saddle relaxed again in r²SCAN, in our DFT code, with steps from PET-MAD (95 atoms): 450 s on 8 vCPUs (AMD EPYC 9755).", "tighter r²SCAN relaxations of the phases in our DFT code (95 atoms): 183 s on 8 vCPUs (AMD EPYC 9755).", "r²SCAN single points in our DFT code, with a search for lower electronic states (95 atoms): 422 s on 8 vCPUs (AMD EPYC 9755).", "the phases, bands and saddle relaxed again in PBEsol, in our DFT code, with steps from PET-MAD (95 atoms): 697 s on 8 vCPUs (AMD EPYC 9755).", "tighter PBEsol relaxations of the phases in our DFT code (95 atoms): 169 s on 8 vCPUs (AMD EPYC 9755).", "PBEsol single points in our DFT code, with a search for lower electronic states (95 atoms): 145 s on 8 vCPUs (AMD EPYC 9755).", "the phases, bands and saddle relaxed again in LDA, in our DFT code, with steps from PET-MAD (95 atoms): 1,370 s on 8 vCPUs (AMD EPYC 9755).", "tighter LDA relaxations of the phases in our DFT code (95 atoms): 156 s on 8 vCPUs (AMD EPYC 9755).", "LDA single points in our DFT code, with a search for lower electronic states (95 atoms): 160 s on 8 vCPUs (AMD EPYC 9755).", "HSE06 single points in our DFT code, with a search for lower electronic states, 3 runs (95 atoms): 18 to 59 s each on one H100.", "r²SCAN+rVV10 single points in our DFT code, with a search for lower electronic states and Berry phases (95 atoms): 1,670 s on 8 vCPUs (AMD EPYC 9755).", "PBEsol single points in our DFT code, with a search for lower electronic states and Berry phases (95 atoms): 173 s on 8 vCPUs (AMD EPYC 9755).", "LDA single points in our DFT code, with a search for lower electronic states and Berry phases (95 atoms): 316 s on 8 vCPUs (AMD EPYC 9755)."]}